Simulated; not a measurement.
{"formula": "HfAuAl", "space_group": "F-43m", "property": "refractive index and optical absorption", "method": {"name": "r²SCAN by independent particles, moved to HSE06's gap, without excitons, local fields, phonons or spin–orbit coupling", "program": "dft", "known_error": "In our tests on 54 crystals with direct gaps over 1.2 eV, it missed the refractive index measured below the gap by 3% on average, while Abbe numbers were about a quarter too high, and absorption near the edge was often only half the measured."}, "notes": ["The remaining notes are on the crystal's structure and ground state.", "In an intermetallic compound, boride, carbide or silicide of a transition metal, the gap in r²SCAN can be too wide as well as too narrow."], "caution": "Some of these results are doubtful; see the notes after them.", "values": {"refractive_index_at_long_wavelengths": 4.17, "electronic_permittivity": 17.4, "refractive_index_at_589_nm": 5.02, "abbe_number": null, "onset_of_direct_absorption_at_1_per_μm_eV": 1.14, "onset_above_band_gap_eV": 0.2, "onset_of_direct_absorption_at_10_per_μm_eV": 1.44, "direct_absorption_at_589_nm_per_μm": 29, "efficiency_of_an_ideal_solar_cell_0.5_μm_thick_by_direct_absorption_percent": 25.3}, "structure": {"cell": {"a": 6.25}, "sites": [["Hf", "4a", 0, 0, 0], ["Au", "4c", 0.25, 0.25, 0.25], ["Al", "4b", 0.5, 0.5, 0.5]], "relaxed_in": "r²SCAN", "starting_structure": "a calculated one from the Alexandria database"}, "ground_state": {"method": "r²SCAN", "program": "dft", "energy_above_hull_meV_per_atom": 26, "magnetic_order": "none"}, "notes_on_the_results": {"notes": ["Every transition is moved up by 0.14 eV, which makes the least direct gap 1.13 eV, as in HSE06. The band gap in HSE06 is 0.94 eV, and without phonons nothing is absorbed between the two.", "The transition across r²SCAN's least direct gap, at X, is allowed: its Kane energy 2|p|²/m is 2.06 eV, as a mean over polarisations. That is summed over the 2 transitions within about 0.03 eV of the lowest.", "Up to 8 eV, the mean ε₂, smoothed by 0.1 eV, has peaks of 27 at 2.8 eV and 14 at 4.3 eV.", "Light of 589 nm lies above the direct gap, so the index there is the real part of a complex one, which we haven't tested and which can change fast with the wavelength. The index doesn't rise from 656 nm to 486, where it is 4.93 and 4.68, so it has no Abbe number.", "Sunlight (AM1.5G) offers 51.6 mA/cm² above the band gap of 0.94 eV, of which a film 500 nm thick on a mirror, with no reflection at its front, absorbs 42.7 by direct transitions. With only the radiative loss of a perfect absorber with that gap, a film's efficiency would be 25.3%.", "Spin–orbit coupling, which is left out, widens the least direct gap by 0.05 eV, and may move the onsets by as much.", "The onsets share the error of HSE06's gap. In our tests on 27 semiconductors to which it gave under 1 eV, HSE06 missed the measured gap by 0.2 eV on average.", "The remaining notes are on the crystal's structure and ground state.", "The crystal lies 26 meV per atom above another structure of this formula, one from our own calculations in space group P-62m."]}, "run_times": {"this_property": ["HSE06 single point with band energies (3 atoms, 6×6×6 k-mesh, bands at 1 k-point): 10 s on 16 vCPUs (AMD EPYC).", "r²SCAN single point with independent-particle optics (3 atoms, 8×8×8 k-mesh, 42 bands, k·p interpolation between the k-points): 15 s on 4 vCPUs (AMD EPYC).", "r²SCAN single point with independent-particle optics (3 atoms, 8×8×8 k-mesh, 1 k-point for the optics, 11 empty bands): 7 s on 4 vCPUs (AMD EPYC).", "Together these used 4.1 vCPU-minutes."]}}